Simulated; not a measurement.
{"property": "capture of carriers at a defect's level", "host": "silicon", "formula": "Si", "space_group": "Fd-3m", "defect": "an interstitial Y", "symbol": "Y_i", "level": "(+1/0)", "series": ["Capture at the levels of Y_i in silicon", "Capture at the (+1/0) level of Y_i in silicon, alone and with a neighbouring defect", "Capture at the (+1/0) level of interstitials in silicon", "Capture at the (+1/0) level of interstitial Y, in several hosts"], "method": "Every value is calculated by DFT, and not measured, in our plane-wave PAW DFT code. Each is under its method's name: the screened hybrid HSE06; DD-r²SCAN, which is r²SCAN with a share of 1/ε∞ = 0.089 of unscreened exact exchange; the middle-range hybrid HISS; or plain r²SCAN, whose gap is too narrow. The cell has 216 sites, on r²SCAN's lattice, with a shifted 2×2×2 k-mesh and smooth cutoffs centred on 300 eV (HSE06, DD-r²SCAN, HISS and r²SCAN). Each charge's start came from a search of many sites, shapes and spins in r²SCAN and HSE06. HSE06 relaxed those starts. To find two states that a downhill path joins, one charge's structure is then given the other charge and relaxed. Each method relaxed both states at those spins, and followed each along the line through the minima, with closed shells kept unpolarised. Lower electronic states were searched for at both minima's structures, and not at the other points. The points take a looser SCF tolerance than the default, which moved a test's energy by under 0.2 meV. Where the carrier leaves its orbital on the defect, the difference of the two curves is extended as a straight line. Levels have Kumagai and Oba's correction (Phys. Rev. B 89, 195205), and count from that method's own band edges. Cross-sections follow Alkauskas, Yan and Van de Walle (Phys. Rev. B 90, 075202), on each method's anharmonic curves. All take HSE06's electron–phonon coupling with the bands within 26 meV of the edge, uncorrected for the cell's charge, and a point charge's Sommerfeld factor at HSE06's harmonic mean mass. That analysis is by our own code. There is no spin–orbit coupling, dispersion term, vibrational entropy or narrowing of the gap by vibrations.", "lab_check": {"result": "This kind missed most of the marks that were set before it was compared with measurements. Only its levels passed. The figures are HSE06's, mostly for Si, Ge and GaN, and no gate oxide or silicon nitride was checked.", "levels": "Passed in HSE06 and DD-r²SCAN, and missed in the other two. 55 of 57 were found, and missed by 0.13 eV on average (10% of the gap), and by up to 0.67. DD-r²SCAN's missed by 0.13, HISS's by 0.18 and r²SCAN's by 0.28. Differences within a host missed by 0.14 eV, which is 90% of their mean size, though those over 0.2 eV had the right sign in 93% of pairs. The only three in oxides (Ga₂O₃ and ZnO) were all about 0.4 eV too shallow (34 to 71% of their depth). HSE06's gaps of GaN and AlN are 8% too narrow, and the other hybrids' 5 to 16% too wide. Oxides' gaps may be further off.", "relaxation_energies": "Missed. 20 were too large by 0.17 eV on average (53% of the measured mean), as an offset and not a factor, and the other hybrids' were larger still. In GaN about 0.07 eV of that comes from how the measured ones are defined. Changes within a host were good to 28%, and those over 0.1 eV had the right sign in 96% of pairs. Ten phonon energies were 37% too low, largely as they leave out the ions beyond the cell.", "light": "Missed. All 16 energies were too low, by 0.45 eV on average (17%; DD-r²SCAN's missed by 12% and HISS's by 11%) and by up to 1.3 in ZnO, though changes over 0.2 eV within a host all had the right sign. Ten widths in GaN were within 11% on average, but their order was unreliable.", "cross_sections": "Missed badly. 30 of 44 got a value. The 16 that release under three times their relaxation energy were off by a median factor of 10, and by up to 10⁵. The other 14 were off by a median factor of about 6,000, and by up to 10¹⁰ or more, nearly all too low, as were all 7 at attractive centres.", "barriers": "Missed. The cross-sections' own had a value for only 11, which missed by 0.02 eV on average, or as much as their size. Of the 16 classical barriers on the curves, 8 were under 0.1 eV, and the rest were 0.12 to 2.3 eV. So a high barrier or a small cross-section here doesn't show that the real capture is slow."}, "known_error": "A random sample, of 69 levels of 25 defects, was repeated in HSE06 in a cell about twice as large, at one k-point. In gaps over 2 eV the levels moved by 0.3% of the gap on average, the relaxation energies by 1.5% of their mean and the barriers by 5% of theirs. In narrower gaps those were 1.3%, 7% and 27%, the last mostly in a few cases. Cross-sections typically moved under twofold, but at worst by over 10⁵ (in Ge). By the later, fuller set of those repeats, about one in nine distances between the minima, and one in seven Huang–Rhys factors, moved by 10% or more. Searching 26 crossings in all coordinates changed their barriers by about 20% of their mean, and lowered 5 by over 0.1 eV. In a small cell, VASP's HSE06 repeated 172 sums of the two relaxation energies to 0.3% of their mean in the wider gaps, and to 0.5% in the narrower. In one more it ended in another electronic state, and was 55% higher. A barrier that rests on an extended curve is rough. Searching 47 defects again, with three times the random moves, found a state that was over 0.1 eV lower at 5 of their 154 stable charges (3%), all in oxides.", "definitions": "Q is the mass-weighted distance along the straight line from the higher charge's minimum (x = 0) to the lower's (x = 1). A charge's relaxation energy is its energy at the other's structure above its own minimum. Its phonon energy is from the cell's curvature along Q about that minimum, and its Huang–Rhys factor counts the phonons in its relaxation. A barrier on the curves is the least classical energy at which the two states meet, with the carrier at its band's edge. Tunnelling or a crossing off the line can make a real activation energy far lower, and a repulsive centre's field adds to it. Marcus's is (released − λ)²/4λ, for the mean relaxation energy λ, where the two are within twofold. A capture is inverted if it releases more than the final charge's relaxation energy. Light's energies are vertical ones, between the level and that band's edge. They're given where they lie in the gap and both charges keep the carrier on the defect, and don't show that it glows. A width is at half height, for a Gaussian. It takes one vibration along the line for all those in the cell, and so is narrower than they would give wherever soft and stiff ones both take part. A cross-section is for direct capture by many phonons alone, into one final structure, and is the coefficient over √(3kT/m), with the density-of-states mass. It leaves out capture through excited or hydrogen-like states, other vibrations, Auger capture and light, so a real one can be far larger. The carrier is taken to be in its band, though many oxides trap holes by themselves. A host's atom between the sites, with an empty site beside it, has sometimes just swung aside by about 1 Å, with its bonds whole. A small v is a vacancy.", "notes_with_values_in_HSE06_unless_they_name_another_method": ["Some of these results are doubtful; see the notes after them."], "band_gap_eV": {"HSE06": 1.14, "DD-r²SCAN": 1.15, "HISS": 1.42, "r²SCAN": 0.77}, "level_above_valence_band_eV": {"HSE06": 0.93, "DD-r²SCAN": 0.89, "HISS": 1.19, "r²SCAN": 0.61}, "distance_between_the_minima_u½Å": {"HSE06": 0.76, "DD-r²SCAN": 0.8, "HISS": 0.77, "r²SCAN": 0.73}, "longest_move_of_an_atom_Å": {"HSE06": 0.04, "DD-r²SCAN": 0.05, "HISS": 0.04, "r²SCAN": 0.04}, "states": [{"charge": 1, "net_spin_μB": 2, "structure_in_HSE06": "One Y lies between the sites, with 10 Si at 2.56 to 2.86 Å.", "relaxation_energy_eV": {"HSE06": 0.06, "DD-r²SCAN": 0.06, "HISS": 0.06, "r²SCAN": 0.05}, "phonon_energy_meV": {"HSE06": 28, "DD-r²SCAN": 28, "HISS": 29, "r²SCAN": 28}, "Huang_Rhys_factor": {"HSE06": 2.0, "DD-r²SCAN": 2.2, "HISS": 2.2, "r²SCAN": 1.8}}, {"charge": 0, "net_spin_μB": 3, "structure_in_HSE06": "One Y lies between the sites, with 10 Si at 2.57 to 2.84 Å.", "relaxation_energy_eV": {"HSE06": 0.05, "DD-r²SCAN": 0.05, "HISS": 0.05, "r²SCAN": 0.04}, "phonon_energy_meV": {"HSE06": 27, "DD-r²SCAN": 27, "HISS": 28, "r²SCAN": 26}, "Huang_Rhys_factor": {"HSE06": 1.8, "DD-r²SCAN": 2.0, "HISS": 1.9, "r²SCAN": 1.6}}], "electron_capture": {"reaction": "Y_i(+1) + e⁻ → Y_i(0)", "centre": "attractive", "energy_released_eV": {"HSE06": 0.21, "DD-r²SCAN": 0.26, "HISS": 0.22, "r²SCAN": 0.16}, "barrier_rests_on_an_extended_curve_in": "HSE06, DD-r²SCAN, HISS and r²SCAN", "barrier_on_the_curves_eV": {"HSE06": 0.15, "DD-r²SCAN": 0.24, "HISS": 0.16, "r²SCAN": 0.1}, "Marcus's_barrier_eV": {"HSE06": 0.12, "DD-r²SCAN": 0.19, "HISS": 0.12, "r²SCAN": 0.07}, "emitted_light_eV": {"HSE06": 0.16, "DD-r²SCAN": 0.21, "HISS": 0.17, "r²SCAN": 0.12}, "its_width_at_0_K_eV": {"HSE06": 0.08, "DD-r²SCAN": 0.08, "HISS": 0.08, "r²SCAN": 0.07}, "absorbed_light_that_frees_the_carrier_eV": {"HSE06": 0.27, "DD-r²SCAN": 0.32, "HISS": 0.29, "r²SCAN": 0.21}, "no_cross_section": "No usable electron–phonon coupling was obtained."}, "hole_capture": {"reaction": "Y_i(0) + h⁺ → Y_i(+1)", "centre": "neutral", "energy_released_eV": {"HSE06": 0.93, "DD-r²SCAN": 0.89, "HISS": 1.19, "r²SCAN": 0.61}, "barrier_rests_on_an_extended_curve_in": "HSE06, DD-r²SCAN, HISS and r²SCAN", "barrier_on_the_curves_eV": {"HSE06": "over 2.5", "DD-r²SCAN": "over 2.5", "HISS": "over 2.5", "r²SCAN": 1.82}, "Marcus's_barrier_eV": {"HSE06": "over 2.5", "DD-r²SCAN": "over 2.5", "HISS": "over 2.5", "r²SCAN": 1.76}, "emitted_light_eV": {"HSE06": 0.87, "DD-r²SCAN": 0.82, "HISS": 1.13, "r²SCAN": 0.56}, "its_width_at_0_K_eV": {"HSE06": 0.1, "DD-r²SCAN": 0.1, "HISS": 0.11, "r²SCAN": 0.09}, "absorbed_light_that_frees_the_carrier_eV": {"HSE06": 0.98, "DD-r²SCAN": 0.94, "HISS": 1.25, "r²SCAN": 0.65}, "doubts_on_the_cross_section": "In HSE06 the capture releases over three times its relaxation energy, where one vibration gives far too little, and other routes usually take over. The coupling along the line is very weak, as it is where symmetry forbids it, so other vibrations, or a band just past the edge, may carry the capture.", "direct_multiphonon_cross_section_at_300_K_cm²": {"HSE06": "under 1e-24", "DD-r²SCAN": "under 1e-24", "HISS": "under 1e-24", "r²SCAN": "under 1e-24"}, "in_HSE06": {"coupling_eV_per_u½Å": 0.0002, "coupling_taken_at": "Y_i(+1)", "Sommerfeld_factor_at_300_K": 1.0}}, "agreement_between_methods": {"the_level_lies": {"in the gap's upper half": "HSE06, DD-r²SCAN, HISS and r²SCAN"}, "the_lower_barrier_on_the_curves_is": {"the electron's": "HSE06, DD-r²SCAN, HISS and r²SCAN"}, "the_electron's_capture_is": {"inverted": "HSE06, DD-r²SCAN, HISS and r²SCAN"}, "the_hole's_capture_is": {"inverted": "HSE06, DD-r²SCAN, HISS and r²SCAN"}, "range_of_λ_among_the_hybrids_as_percent_of_its_mean": 9}, "atoms_in_HSE06": {"orbital_that_takes_the_carrier": "By Löwdin's projections at x = 0.5 and one k-point, which can make like atoms differ, it has 23% on Y1 (mostly d), 8% on Si5 (mostly p), 8% on Si6 (mostly p) and 8% on Si7 (mostly p), and 12% on the half of the atoms that is furthest from the defect.", "bonds_and_near_distances_that_change_most_Å_from_+1_to_0": ["Si6–Si2 2.546 → 2.496", "Si3–Si5 2.546 → 2.496", "Si7–Si1 2.546 → 2.496", "Si4–Y1 2.616 → 2.567", "Si10–Y1 2.865 → 2.837", "Si8–Y1 2.865 → 2.837"], "columns": "atom | place at x = 0, in Å from the defect's middle | move to x = 1, in Å | moments at x = 0 and 1, in μB", "nearest_atoms": ["Y1 | 0.00 0.00 0.00 | 0.00 0.00 0.00 | 0.38 0.49", "Si1 | -1.49 -1.46 -1.49 | 0.02 -0.03 0.02 | 0.06 0.09", "Si2 | 1.46 1.49 -1.49 | 0.03 -0.02 0.02 | 0.06 0.09", "Si3 | -1.50 1.50 1.46 | 0.02 -0.02 0.03 | 0.06 0.09", "Si4 | 1.51 -1.51 1.51 | -0.02 0.03 -0.02 | 0.07 0.09", "Si5 | 0.03 -0.03 2.82 | -0.02 0.02 0.03 | 0.07 0.12", "Si6 | 2.82 -0.03 0.03 | 0.02 0.02 -0.02 | 0.07 0.12", "Si7 | 0.03 -2.82 0.03 | -0.02 -0.02 -0.02 | 0.07 0.12", "Si8 | 0.01 2.87 0.01 | 0.00 -0.03 0.00 | 0.10 0.12", "Si9 | -2.87 -0.01 0.01 | 0.03 0.00 0.00 | 0.10 0.12", "Si10 | 0.01 -0.01 -2.87 | 0.00 0.00 0.03 | 0.10 0.12"]}, "curves_in_HSE06": {"columns": "x | Q in u½Å | the cell's energy in eV above its own minimum, of Y_i(+1) | of Y_i(0). Brackets mark a point that the curve leaves out, as one charge's electrons are changing their state there or before it, and a dash one that wasn't obtained.", "points": ["-7.30 | -5.58 | 2.587 | –", "-5.26 | -4.02 | 1.388 | (1.607)", "-3.36 | -2.57 | 0.587 | (0.810)", "-1.57 | -1.20 | 0.133 | (0.299)", "0.00 | 0.00 | 0.000 | 0.049", "0.25 | 0.19 | 0.003 | 0.028", "0.50 | 0.38 | 0.014 | 0.013", "0.75 | 0.57 | 0.032 | 0.003", "1.00 | 0.76 | 0.057 | 0.000", "2.66 | 2.03 | (0.168) | 0.154", "4.23 | 3.23 | – | 0.627", "5.71 | 4.36 | – | 1.424", "7.19 | 5.49 | – | 2.624"]}, "host_crystal": {"primitive_cell_Å": ["0.0000 2.7221 -2.7221", "-2.7221 -2.7221 0.0000", "0.0000 2.7221 2.7221"], "supercell_matrix": [[-3, -6, -3], [-3, 0, 3], [-3, 0, -3]], "nearest_image_Å": 16.3, "means_over_directions_in_HSE06": {"optical_permittivity": 11.22, "static_permittivity": 11.2}, "masses_of_one_band_and_valley_in_HSE06": {"electron": {"density_of_states": 0.32, "harmonic_mean": 0.26}, "hole": {"density_of_states": 0.57, "harmonic_mean": 0.22}}}, "notes_on_the_results": {"notes_with_values_in_HSE06_unless_they_name_another_method": ["Y_i(+1) has parallel spins that are shared among several atoms, which a hybrid's single determinant may favour too much.", "In the search for starts Y_i(+1) had another spin within 0.1 eV, so its spin is undecided.", "Y_i(0) has parallel spins that are shared among several atoms, which a hybrid's single determinant may favour too much.", "In the search for starts Y_i(0) had another spin within 0.1 eV, so its spin is undecided."]}, "run_times": ["HSE06 relaxation and search for lower electronic states in our DFT code, 3 runs (217 atoms): 34 to 38 s each on one H200.", "HSE06 in our DFT code: both charges' relaxations, the points of both curves, and the searches for lower electronic states (217 atoms): 318 s on one H200.", "HSE06 relaxation of the perfect supercell, and band edges in the primitive cell, in our DFT code (216 atoms): 23 s on one H200.", "HSE06 electron–phonon couplings with the band edges in our DFT code (217 atoms): 271 s on one H200.", "DD-r²SCAN in our DFT code: both charges' relaxations, the points of both curves, and the searches for lower electronic states (217 atoms): 488 s on one H200.", "DD-r²SCAN relaxation of the perfect supercell, and band edges in the primitive cell, in our DFT code (216 atoms): 19 s on one H200.", "HISS in our DFT code: both charges' relaxations, the points of both curves, and the searches for lower electronic states (217 atoms): 394 s on one H200.", "HISS relaxation of the perfect supercell, and band edges in the primitive cell, in our DFT code (216 atoms): 29 s on one H100.", "r²SCAN in our DFT code: both charges' relaxations, the points of both curves, and the searches for lower electronic states (217 atoms): 2,557 s on 32 vCPUs (Intel Xeon).", "r²SCAN relaxation of the perfect supercell, and band edges in the primitive cell, in our DFT code (216 atoms): 36 s on 32 vCPUs (AMD EPYC)."]}